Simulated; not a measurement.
{"material": "amorphous Sc₀.₇Tm₀.₃O₀.₉₁N₀.₃₉ on GaN", "family": "amorphous insulators on GaN and silicon carbide", "design": {"channel": "GaN", "host": "Sc", "guest": "Tm", "share": 0.3, "nitrogen": 0.3}, "what": "one cell of amorphous Sc₀.₇Tm₀.₃O₀.₉₁N₀.₃₉", "formula": "Sc32Tm14N18O42", "method": "Quenched from the melt with the learned potential PET-MAD, which also gave the vibrations, and relaxed with its cell in r²SCAN (our DFT code). The gap with vibrations is from one snapshot, so its difference from the gap at rest is noisy. A gap is at Γ. It passes over one filled level for every 20 anions, and up to as many empty ones that are spread over fewer than ten atoms. The optical permittivity is from r²SCAN in VASP.", "check_against_measurements": {"summary": "Barriers for holes were compared with 18 photoemission values from three groups, mostly of simple oxides on GaN. A change of insulator within one group's values was 0.63 eV off, against 1.03 eV for predicting no change, but among the metal oxides alone it was hardly better than predicting no change. Barriers for electrons failed the same check (1.6 eV off, no better than no change), and oxynitrides, the interface's own dipole and the other properties are unchecked.", "properties": {"barrier for holes": {"bar": "missed, with an error in a change of 0.63 eV, where 0.5 was allowed and predicting no change gives 1.03", "least_change_taken_as_resolved": "0.65 eV"}}, "failed": {"barrier for electrons": "an error in a change of 1.63 eV, against a bar of 0.50 and 1.60 for predicting no change"}}, "known_limit": "Against 12 measured cases on GaN and SiC, ten of this method's conduction edges were within about 0.8 eV, as often high as low. MgO's was about 3 eV too low, and that of an oxide of Al and Ti 1.5 eV too high. So a change in the barrier for electrons between insulators was no better than predicting none. Where our DFT code holds a lanthanide's 4f shell in the core, it uses pslibrary's PAW files with an added f projector. That projector was set by agreement with VASP, so a repeat in VASP isn't wholly independent.", "caveats": ["The learned potential treated Tm as Lu. DFT has Tm with its 4f shell in the core, so the edges leave out any 4f levels.", "By our own rule, a cell is partly crystallised if its cations' strongest Bragg peak is over half a perfect crystal's. Glassy ones have 0.15 to 0.4 of it, and some lie between.", "The hybrid's gaps of these glasses can miss those of real films by about 2 eV either way. Silica's is 9.9 eV against a measured 8.9 (Afanas'ev and Stesmans, 2000), and MgO's barriers on GaN are 2.3 eV for holes and 0.1 for electrons, against a measured 1.2 and 2.8 (Supardan and colleagues, 2019)."], "quench_ps": 14.4, "partly_crystallised": true, "gap_ev": {"r2scan": 3.015, "hse06": 3.947, "dielectric_dependent_pbe0": 4.325, "dielectric_dependent_pbe0_with_vibrations": 4.276}, "cations": {"Sc": {"anions_around": 5.594, "median_bond_angstrom": 2.142}, "Tm": {"anions_around": 5.929, "median_bond_angstrom": 2.239}}, "largest_force_left_ev_angstrom": 0.054, "structure_from_learned_potential": {"lattice_angstrom": [[11.286, 0.0, 0.0], [0.0, 11.286, 0.0], [0.0, 0.0, 11.286]], "sites_fractional": [["O", 0.2052, 0.5521, 0.7101], ["Tm", 0.2685, 0.851, 0.0291], ["O", 0.6513, 0.9787, 0.2397], ["Tm", 0.9412, 0.3947, 0.1641], ["O", 0.2486, 0.534, 0.1486], ["O", 0.8658, 0.8281, 0.2943], ["Sc", 0.4565, 0.4895, 0.961], ["Sc", 0.9894, 0.3815, 0.5923], ["Sc", 0.581, 0.7837, 0.9628], ["Sc", 0.2329, 0.3725, 0.7754], ["Sc", 0.7257, 0.1371, 0.5774], ["Sc", 0.3907, 0.5097, 0.2712], ["Sc", 0.6333, 0.6365, 0.4666], ["N", 0.7071, 0.9407, 0.9589], ["O", 0.1051, 0.2917, 0.2172], ["O", 0.9976, 0.5579, 0.2262], ["Sc", 0.7717, 0.8844, 0.1421], ["N", 0.6519, 0.7494, 0.1273], ["O", 0.1903, 0.6879, 0.9287], ["Sc", 0.0316, 0.8831, 0.2521], ["O", 0.3163, 0.8969, 0.335], ["O", 0.8461, 0.2968, 0.2971], ["Tm", 0.1887, 0.9203, 0.488], ["Sc", 0.3668, 0.5202, 0.5578], ["O", 0.1788, 0.0037, 0.1108], ["O", 0.9246, 0.4979, 0.7647], ["N", 0.2667, 0.894, 0.8456], ["Tm", 0.7038, 0.3792, 0.7027], ["O", 0.5083, 0.8757, 0.7663], ["Tm", 0.7211, 0.3782, 0.4181], ["Tm", 0.2165, 0.1772, 0.5985], ["Sc", 0.1991, 0.3439, 0.3595], ["O", 0.9769, 0.557, 0.5316], ["Sc", 0.1165, 0.8827, 0.7496], ["O", 0.5935, 0.256, 0.3324], ["O", 0.0914, 0.0236, 0.6362], ["N", 0.0944, 0.7681, 0.4051], ["O", 0.9981, 0.9646, 0.8586], ["Sc", 0.6477, 0.988, 0.7868], ["Tm", 0.8422, 0.6465, 0.6599], ["Tm", 0.8779, 0.817, 0.9036], ["N", 0.6815, 0.5427, 0.617], ["Tm", 0.4834, 0.8679, 0.5727], ["Sc", 0.3239, 0.7194, 0.7871], ["O", 0.2136, 0.7834, 0.6268], ["Tm", 0.0085, 0.0491, 0.0423], ["O", 0.9022, 0.0765, 0.1985], ["Sc", 0.1347, 0.6459, 0.5373], ["N", 0.3334, 0.3667, 0.9273], ["N", 0.4576, 0.6572, 0.8956], ["Sc", 0.2217, 0.3742, 0.0762], ["N", 0.5708, 0.8028, 0.416], ["O", 0.949, 0.6515, 0.9666], ["Sc", 0.5061, 0.2758, 0.1779], ["N", 0.7397, 0.5512, 0.3464], ["O", 0.6482, 0.9736, 0.5945], ["O", 0.5177, 0.458, 0.1353], ["N", 0.0707, 0.4419, 0.9876], ["N", 0.3402, 0.3493, 0.6171], ["N", 0.9327, 0.1846, 0.9364], ["Sc", 0.2459, 0.7169, 0.304], ["N", 0.2509, 0.5475, 0.4186], ["N", 0.5842, 0.2556, 0.6103], ["O", 0.0979, 0.0276, 0.3525], ["O", 0.1524, 0.7686, 0.1644], ["O", 0.3051, 0.1766, 0.7678], ["Sc", 0.7537, 0.1912, 0.9309], ["Sc", 0.5499, 0.0464, 0.0387], ["Sc", 0.9724, 0.3451, 0.8713], ["Sc", 0.0701, 0.6017, 0.8325], ["N", 0.7289, 0.6873, 0.8368], ["O", 0.0733, 0.2772, 0.471], ["Sc", 0.966, 0.1574, 0.3588], ["Tm", 0.9091, 0.6527, 0.3684], ["O", 0.4273, 0.122, 0.1506], ["Sc", 0.4604, 0.284, 0.4827], ["O", 0.6569, 0.1937, 0.091], ["Sc", 0.5752, 0.6155, 0.7532], ["O", 0.4166, 0.6812, 0.2476], ["O", 0.554, 0.4357, 0.8167], ["O", 0.3457, 0.0011, 0.5957], ["Sc", 0.517, 0.829, 0.245], ["Tm", 0.7373, 0.9017, 0.4272], ["O", 0.991, 0.745, 0.7472], ["Sc", 0.3787, 0.0148, 0.7822], ["O", 0.2996, 0.1931, 0.4194], ["N", 0.8092, 0.0899, 0.4264], ["Tm", 0.6674, 0.5689, 0.1755], ["O", 0.4539, 0.8894, 0.0609], ["O", 0.7819, 0.3565, 0.8743], ["O", 0.8292, 0.3143, 0.5696], ["O", 0.4928, 0.4669, 0.4329], ["Sc", 0.0953, 0.6149, 0.085], ["O", 0.3421, 0.3369, 0.2402], ["O", 0.7898, 0.1146, 0.7482], ["O", 0.9423, 0.8746, 0.0762], ["Sc", 0.8142, 0.5431, 0.9209], ["Sc", 0.4632, 0.2685, 0.7738], ["Sc", 0.971, 0.1126, 0.7631], ["N", 0.0698, 0.2812, 0.7262], ["N", 0.5376, 0.1154, 0.8612], ["O", 0.7945, 0.74, 0.5083], ["Tm", 0.279, 0.0712, 0.2585], ["O", 0.4456, 0.6734, 0.6325], ["O", 0.7914, 0.477, 0.08], ["Sc", 0.7356, 0.1402, 0.2605]]}, "structure_after_r2scan": {"lattice_angstrom": [[11.162, -0.064, 0.169], [-0.064, 11.417, -0.177], [0.169, -0.177, 11.27]], "sites_fractional": [["O", 0.1971, 0.5428, 0.6917], ["Tm", 0.2678, 0.8449, 0.0337], ["O", 0.6493, 0.9784, 0.2471], ["Tm", 0.9491, 0.3949, 0.1721], ["O", 0.2571, 0.535, 0.136], ["O", 0.8675, 0.8263, 0.2908], ["Sc", 0.4499, 0.5018, 0.9714], ["Sc", 0.9943, 0.3822, 0.5945], ["Sc", 0.5817, 0.7839, 0.9686], ["Sc", 0.2287, 0.3683, 0.7861], ["Sc", 0.7208, 0.1366, 0.5802], ["Sc", 0.4004, 0.5154, 0.2796], ["Sc", 0.626, 0.6317, 0.4731], ["N", 0.7019, 0.9383, 0.9561], ["O", 0.1116, 0.2902, 0.2124], ["O", 0.023, 0.5591, 0.2311], ["Sc", 0.7675, 0.8834, 0.145], ["N", 0.6507, 0.7466, 0.1261], ["O", 0.1935, 0.6841, 0.9165], ["Sc", 0.0358, 0.8855, 0.2424], ["O", 0.3467, 0.9312, 0.3456], ["O", 0.8529, 0.2958, 0.3008], ["Tm", 0.197, 0.9177, 0.4778], ["Sc", 0.3544, 0.5181, 0.5678], ["O", 0.1734, 0.9927, 0.1218], ["O", 0.9199, 0.4937, 0.7634], ["N", 0.2584, 0.9036, 0.8529], ["Tm", 0.7088, 0.3782, 0.7088], ["O", 0.4903, 0.8763, 0.7608], ["Tm", 0.7269, 0.3801, 0.4265], ["Tm", 0.2184, 0.1764, 0.5981], ["Sc", 0.2029, 0.3457, 0.3609], ["O", 0.9744, 0.557, 0.5286], ["Sc", 0.1194, 0.8859, 0.7423], ["O", 0.5963, 0.2624, 0.3339], ["O", 0.0915, 0.0224, 0.6317], ["N", 0.0966, 0.7616, 0.403], ["O", 0.9927, 0.9634, 0.8504], ["Sc", 0.6399, 0.9832, 0.7843], ["Tm", 0.8414, 0.644, 0.6555], ["Tm", 0.877, 0.8175, 0.9], ["N", 0.6838, 0.5346, 0.6147], ["Tm", 0.4692, 0.8683, 0.5669], ["Sc", 0.339, 0.7392, 0.7854], ["O", 0.2323, 0.7867, 0.6193], ["Tm", 0.0121, 0.0476, 0.0362], ["O", 0.9065, 0.0761, 0.1986], ["Sc", 0.1327, 0.649, 0.5409], ["N", 0.342, 0.3668, 0.9277], ["N", 0.4538, 0.6641, 0.8981], ["Sc", 0.2285, 0.3715, 0.0778], ["N", 0.5682, 0.7921, 0.4147], ["O", 0.9507, 0.651, 0.9561], ["Sc", 0.514, 0.2827, 0.1779], ["N", 0.7438, 0.5495, 0.3495], ["O", 0.6374, 0.9743, 0.5917], ["O", 0.5256, 0.4648, 0.1374], ["N", 0.0841, 0.436, 0.9771], ["N", 0.3455, 0.351, 0.6275], ["N", 0.9325, 0.1826, 0.9351], ["Sc", 0.2004, 0.6582, 0.2841], ["N", 0.2411, 0.5295, 0.4199], ["N", 0.5853, 0.2587, 0.6132], ["O", 0.1013, 0.0248, 0.3556], ["O", 0.1403, 0.7609, 0.1546], ["O", 0.2979, 0.1844, 0.774], ["Sc", 0.7517, 0.1859, 0.9301], ["Sc", 0.5457, 0.0461, 0.0412], ["Sc", 0.9681, 0.3432, 0.8729], ["Sc", 0.0719, 0.602, 0.8161], ["N", 0.7284, 0.6847, 0.836], ["O", 0.0762, 0.2745, 0.4713], ["Sc", 0.9677, 0.1551, 0.361], ["Tm", 0.9104, 0.6582, 0.3706], ["O", 0.4236, 0.1364, 0.1431], ["Sc", 0.4634, 0.2906, 0.4872], ["O", 0.6604, 0.1895, 0.0948], ["Sc", 0.5743, 0.6087, 0.7551], ["O", 0.3835, 0.6883, 0.2575], ["O", 0.5582, 0.4436, 0.8277], ["O", 0.3395, 0.011, 0.6015], ["Sc", 0.4935, 0.8309, 0.2588], ["Tm", 0.7335, 0.8993, 0.4263], ["O", 0.0013, 0.7404, 0.7331], ["Sc", 0.3713, 0.0245, 0.7851], ["O", 0.3063, 0.2019, 0.4197], ["N", 0.8078, 0.0896, 0.4266], ["Tm", 0.6795, 0.5711, 0.1774], ["O", 0.4519, 0.8913, 0.0695], ["O", 0.7782, 0.3517, 0.882], ["O", 0.8351, 0.3104, 0.5726], ["O", 0.4911, 0.4748, 0.4362], ["Sc", 0.0955, 0.6087, 0.061], ["O", 0.3472, 0.3472, 0.2402], ["O", 0.7861, 0.1084, 0.7472], ["O", 0.9391, 0.877, 0.0693], ["Sc", 0.8114, 0.5441, 0.9177], ["Sc", 0.4618, 0.2739, 0.7826], ["Sc", 0.9693, 0.1108, 0.7579], ["N", 0.067, 0.2789, 0.7256], ["N", 0.5351, 0.1142, 0.863], ["O", 0.7926, 0.7434, 0.5122], ["Tm", 0.2826, 0.0801, 0.2601], ["O", 0.4523, 0.6677, 0.6323], ["O", 0.812, 0.4838, 0.0812], ["Sc", 0.7362, 0.1392, 0.2633]]}, "run_times": ["r²SCAN and HSE06 on the channel's crystal in our DFT code (4 atoms): 11 s on 16 vCPUs (Intel Xeon).", "melt, quench and vibrations of the glass with PET-MAD, 6 runs (106 atoms): 1,548 to 1,839 s each on 4 vCPUs (AMD EPYC).", "r²SCAN relaxation of the glass in our DFT code, 6 runs (106 atoms): 360 to 896 s each on 16 vCPUs (Intel Xeon).", "levels of the glass in our DFT code, once with HSE06 and twice with dielectric-dependent PBE0, 6 runs (106 atoms): 479 to 901 s each on 16 vCPUs (Intel Xeon).", "melt and quench of the insulator on the channel with PET-MAD, 10 runs (291 atoms): 1,025 to 1,827 s each on 16 vCPUs (AMD EPYC).", "r²SCAN relaxation of the stack in our DFT code, 10 runs (381 atoms): 615 to 1,310 s each on 16 vCPUs (Intel Xeon)."]}